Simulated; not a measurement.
{"formula": "KAgPuSe3", "space_group": "Cmcm", "property": "band gap", "method": {"name": "HSE06, without phonons or spin–orbit coupling", "program": "dft", "known_error": "We have no test on such magnets, and in our tests on four magnetic dioxides of actinides HSE06 missed the measured gap by 0.3 eV on average."}, "notes": ["Whether the gap is direct is judged in the zone of the magnetic cell, which is twice as large as the crystal's primitive cell and folds its bands.", "Spin–orbit coupling, which is left out, splits a partly filled f shell, and may change this gap markedly.", "The remaining notes are on the crystal's structure and ground state.", "A partly filled 5f shell has several states in r²SCAN, and a calculation can end in one that is up to 0.1 eV per atom above the lowest, with another gap and another ranking of the magnetic orders.", "r²SCAN puts the filled 5f levels of plutonium too high and the empty ones too low, so the real gap may be much wider than r²SCAN's.", "r²SCAN+rVV10 can choose the wrong magnetic order, or give one to a crystal that really has none."], "caution": "The crystal's structure or ground state is in some doubt; see the notes after the results.", "structure": {"cell": {"a": 4.232, "b": 14.174, "c": 10.789}, "sites": [["K", "4c", 0, 0.2528, 0.25], ["Ag", "4c", 0, 0.5426, 0.25], ["Pu", "4a", 0, 0, 0], ["Se", "4c", 0, 0.9306, 0.25], ["Se", "8f", 0, 0.3688, 0.5416]], "relaxed_in": "r²SCAN+rVV10", "starting_structure": "a calculated one from the Open Quantum Materials Database"}, "values": {"band_gap_eV": 0.95, "gap_type": "indirect", "least_direct_gap_eV": 1.14, "band_gap_with_spin_orbit_eV": null}, "ground_state": {"method": "r²SCAN+rVV10", "program": "dft", "energy_above_hull_meV_per_atom": 0, "band_gap_eV": 0.23, "band_gap_with_spin_orbit_eV": 0.19, "magnetic_order": "antiferromagnetic"}, "notes_on_the_results": {"notes": ["HSE06 with spin–orbit coupling isn't set up here for magnets. The change that the coupling makes in r²SCAN+rVV10 would leave a gap of 0.90 eV, but what it does to this partly filled shell there needn't hold in HSE06.", "The remaining notes are on the crystal's structure and ground state.", "The ground state's moments on plutonium are the spins alone, without the orbital moments that spin–orbit coupling brings. The real moments on plutonium, and their order, may be quite different, or they may vanish.", "The ground state's band edges weren't searched for again with spin–orbit coupling, so its gap with that may be too wide."]}, "run_times": {"this_property": ["HSE06 single point with band energies, 2 runs (24 atoms, 12 k-points, bands at 7 k-points, spin-polarised): 15 to 18 min each on 32 vCPUs (Intel Xeon).", "PBEsol+U single point, 2 runs (24 atoms, 6 k-points, spin-polarised): 34 s to 1.8 min each on 4 vCPUs (Intel Xeon).", "PBEsol+U search for the lowest filling of the orbitals (24 atoms, 6 k-points, spin-polarised, light settings): 4.6 min on 4 vCPUs (Intel Xeon).", "Together these used 18 vCPU-hours."]}}